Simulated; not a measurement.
{"formula": "Ba2MgPd3Sn4", "space_group": "P-4m2", "property": "orbital make-up of the electronic states", "method": {"name": "r²SCAN, with Löwdin's projections of the states", "program": "our DFT code", "known_error": "In our tests on 61 crystals, our DFT code and VASP agreed within 0.05 eV on a centre and 1 point on a share nine times in ten, but another choice of orbitals often changes a share by 10 to 60% of itself, and typically moves a centre by 0.1 eV, or by 0.3 for an early metal's d and 0.7 for a metal's p."}, "notes": ["Our DFT code projects the states on free atoms' orbitals, made orthogonal by Löwdin's method, and our own script averages over energy, so counts and shares are approximate.", "A shell's centre is the mean energy of the middle 80% of its filled states, over all its element's atoms, and its marks are the means around their 10% and 90% points. Its count includes its share of the bonds, so a formally empty shell has one too.", "Energies are from the Fermi level, and states are counted down to −12 eV, or −17 for Ba 5p, Sn 5s and Sn 5p. A shell may have gaps between its marks, so its centre is a mean and needn't be a level. Weight in a distant band can pull a mark far out, and the centre too.", "Densities of states are of both spins, and are converged to about 5%, except beside narrow peaks and in dips. Those at the Fermi level are averaged over about 0.1 eV, so beside a steep edge they take in its tail.", "The rest of the states lies in shells that aren't named, such as most elements' outer s, or in no orbital, as between the atoms. Most metals' empty p shells aren't projected on, so their neighbours' counts and shares take in part of that weight.", "The empty d shell of Ba is projected on for the shares, and not for the counts.", "The d shell of Ba is wide enough to take in part of the neighbours' states, so its weight at the Fermi level can be too high.", "These states are calculated without spin–orbit coupling, which would split Ba 5p and Sn 5p."], "values": {"filled_shells": {"Ba 5p": {"electrons_per_atom": 6.0, "centre_eV": -13.39, "lower_mark_eV": -13.5, "upper_mark_eV": -12.8}, "Pd 4d": {"electrons_per_atom": 9.4, "centre_eV": -2.98, "lower_mark_eV": -4.1, "upper_mark_eV": -1.7}, "Sn 5s": {"electrons_per_atom": 1.6, "centre_eV": -7.2, "lower_mark_eV": -8.8, "upper_mark_eV": -2.5}, "Sn 5p": {"electrons_per_atom": 3.2, "centre_eV": -2.23, "lower_mark_eV": -5.2, "upper_mark_eV": -0.3}}, "states_at_the_fermi_level_per_eV_per_atom": 0.5, "mean_states_per_eV_per_atom_in_ranges_from_the_fermi_level": {"−1.5 to 0 eV": 0.61, "−0.3 to 0 eV": 0.54, "0 to 0.3 eV": 0.46, "0 to 1.5 eV": 0.38}, "shares_at_the_fermi_level_percent": {"Sn 5p": 51, "Ba 5d": 21, "Pd 4d": 16, "Sn 5s": 4, "the rest": 7}, "states_at_the_fermi_level_per_eV_per_atom_of_its_element": {"Ba 5d": 0.52, "Pd 4d": 0.27, "Sn 5s": 0.051, "Sn 5p": 0.64}}, "structure": {"cell": {"a": 4.74, "c": 11.294}, "sites": [["Ba", "2g", 0, 0.5, 0.252], ["Mg", "1a", 0, 0, 0], ["Pd", "1b", 0.5, 0.5, 0], ["Pd", "2g", 0, 0.5, 0.6207], ["Sn", "1c", 0.5, 0.5, 0.5], ["Sn", "1d", 0, 0, 0.5], ["Sn", "2g", 0, 0.5, 0.8637]], "relaxed_in": "r²SCAN", "starting_structure": "a calculated one from the Alexandria database"}, "ground_state": {"method": "r²SCAN", "program": "our DFT code", "energy_above_hull_meV_per_atom": 60, "magnetic_order": "none"}, "notes_on_the_results": {"notes": ["Within 1.5 eV of the Fermi level the density of states, per eV and atom and averaged over about 0.1 eV, is highest (0.72) at −0.40 eV. Within 1.5 eV of the Fermi level it is lowest (0.23) at the upper end of that range."]}, "run_times": {"this_property": ["Our DFT code, r²SCAN single point with density of states, 2 runs (10 atoms, 256 k-points, 1,176-point k-mesh for the density of states): 35 to 44 s each on 16 vCPUs (AMD EPYC).", "Of these, the runs added for the analysis of the shells (methods run: r²SCAN) used 9.3 vCPU-minutes.", "Of these, the runs added for the analysis of the Fermi level (methods run: r²SCAN) used 12 vCPU-minutes.", "A calculation may also rest on runs that weren't added for it."]}}